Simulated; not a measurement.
{"formula": "Y2PdGa", "space_group": "P4/mmm", "property": "electric field gradients and quadrupole couplings", "method": {"name": "r²SCAN", "program": "our DFT code", "known_error": "In our tests on 74 crystals, 83 quadrupole couplings of various elements lay typically 10% from the measured ones, and within 25% four times in five, though small ones can be far off."}, "notes": ["The gradients are for atoms at rest. Vzz is the tensor's principal value of largest size. A coupling is the size of eQVzz/h, for the isotope's tabulated quadrupole moment Q (Stone, IAEA, INDC(NDS)-0833, 2021).", "The gradient at Pd is what is left of large parts that cancel. In our repeats of gradients over 0.3 × 10²¹ V/m² that passed our other checks, our DFT code's and VASP's sizes differed by over a quarter at 3 of 36 sites of Pd and 12 of 55 of Pt."], "caution": "Some of these results are doubtful; see the notes after them.", "values": {"sites": {"Y": {"Vzz_1e21_V_per_m2": -0.45, "asymmetry": 0.0}, "Pd": {"Vzz_1e21_V_per_m2": -1.14, "asymmetry": 0.0, "isotope": "105Pd", "quadrupole_coupling_size_MHz": 18.2, "highest_NQR_line_MHz": 5.45}, "Ga": {"Vzz_1e21_V_per_m2": -2.43, "asymmetry": 0.0, "Vzz_axis": "along c", "isotope": "69Ga", "quadrupole_coupling_size_MHz": 10.0, "highest_NQR_line_MHz": 5.02}}}, "structure": {"cell": {"a": 3.526, "c": 7.124}, "sites": [["Y", "2g", 0, 0, 0.2423], ["Pd", "1c", 0.5, 0.5, 0], ["Ga", "1d", 0.5, 0.5, 0.5]], "relaxed_in": "r²SCAN", "starting_structure": "a calculated one from the Alexandria database"}, "ground_state": {"method": "r²SCAN", "program": "our DFT code", "energy_above_hull_meV_per_atom": 71, "magnetic_order": "none"}, "notes_on_the_results": {"notes": ["By Löwdin's projections, Ga's p orbital along the axis of Vzz holds 0.91 electrons, and the two across it 0.77 each on average. These counts move charge from anions to cations, so they compare only between sites with like neighbours, and to about 0.03 electron. In our tests an imbalance of under 0.2 electron followed the gradient poorly.", "At Y and Pd, a coarser mesh of k-points may change the gradient by up to a quarter, or by 0.04 × 10²¹ V/m² where it is small.", "The remaining notes are on the crystal's structure and ground state.", "Another structure of this formula, one from Alexandria in space group P2_1/m, lies 25 meV per atom below the crystal."]}, "run_times": {"this_property": ["Our DFT code, r²SCAN single point with electric field gradients (4 atoms, 11,264 k-points): 7 s on 16 vCPUs (AMD EPYC).", "Our DFT code, r²SCAN single point with electric field gradients (4 atoms, 4,536 k-points): 33 s on 4 vCPUs (Intel Xeon).", "Our DFT code, r²SCAN single point (4 atoms, 2,366 k-points): 24 s on 4 vCPUs (Intel Xeon).", "Together these used 5.7 vCPU-minutes."]}}